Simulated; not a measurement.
{"formula": "K2BC3N3", "space_group": "Fdd2", "property": "effective masses", "method": {"name": "r²SCAN without spin–orbit coupling or phonons, as the bare bands' conductivity masses, averaged over each edge's carriers at 300 K", "program": "The DFT code and BoltzTraP2 26.3.1"}, "notes": ["A carrier's mass is the harmonic mean over directions.", "The distance to the next band is the least at one k-point, among the states within 0.1 eV of the edge.", "The remaining notes are on the crystal's structure and ground state.", "The gap in r²SCAN is typically 20 to 30% too narrow, by our tests."], "caution": "Some of these results are doubtful; see the notes after them.", "structure": {"cell": {"a": 10.708, "b": 13.32, "c": 8.961}, "sites": [["K", "16b", 0.0854, 0.2055, 0], ["B", "8a", 0, 0, 0.2913], ["C", "8a", 0, 0, 0.124], ["C", "16b", 0.1008, 0.4441, 0.8738], ["N", "8a", 0, 0, 0.9925], ["N", "16b", 0.0675, 0.1521, 0.6853]], "relaxed_in": "r²SCAN", "starting_structure": "a calculated one from the Materials Project"}, "values": {"electron_mass_mₑ": 5.2, "electron_masses_by_direction_mₑ": {"along c": 2.8, "along a": 9.2, "along b": 9.3}, "electron_density_of_states_mass_mₑ": 6.9, "effective_density_of_conduction_states_at_300_K_per_cm3": 4.5e+20, "conduction_bottom_at": "Γ", "distance_to_the_next_conduction_band_eV": 0.01, "hole_mass_mₑ": 5.1, "hole_masses_by_direction_mₑ": {"along a": 4.0, "along b": 4.7, "along c": 8.4}, "hole_density_of_states_mass_mₑ": 6.5, "effective_density_of_valence_states_at_300_K_per_cm3": 4.2e+20, "valence_top_at": "Γ", "distance_to_the_next_valence_band_eV": 0.01}, "ground_state": {"method": "r²SCAN", "program": "dft", "energy_above_hull_meV_per_atom": 344, "magnetic_order": "none"}, "notes_on_the_results": {"on_the_method": {"known_error": "We have no test on bands as narrow as its electrons' and holes', whose masses depend strongly on the functional, and whose real carriers often hop as small polarons."}}, "run_times": {"this_property": ["r²SCAN single point with band energies, 5 runs (18 atoms, 32 k-points): from 7 s (bands at 42 k-points) to 25 s (bands at 320 k-points) on 16 vCPUs (AMD EPYC), summing to 88 s.", "r²SCAN single point with band energies (18 atoms, 32 k-points, bands at 2 k-points): 9 s on 4 vCPUs (AMD EPYC).", "BoltzTraP2, band interpolation and Boltzmann transport (18 atoms, 6 bands, 402 irreducible k-points): 5 s on 4 vCPUs (AMD EPYC).", "Together these used 24 vCPU-minutes."]}}